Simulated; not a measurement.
{"material": "amorphous SiO₂/largely crystalline HfO₂ with an oxide layer of 50% Nd and 50% Sc, at 3.6×10¹⁴ cations/cm²", "family": "thinner and thicker dipole layers between amorphous silica and largely crystalline hafnia", "design": {"dopant": "Sc", "codopant": "Nd", "share": 50, "cations": 4}, "added_cations_1e14_per_cm2": {"Nd": 1.81, "Sc": 1.81}, "method": "Learned potentials made this structure. NEP89 quenched the two films, and PET-MAD relaxed them, and then, with every mass set to 25 u, melted the middle of the stack at 5000 K, held it at 3200 K for 4.5 ps, cooled it to 1400 K in 9 ps and then to 100 K, and relaxed it. r²SCAN in our DFT code at 500 eV (PAW, Γ point, dipole correction) then relaxed it for up to 12 steps, towards 0.12 eV/Å. Atoms tagged 0 stayed where the potentials put them, and those tagged 2 moved as one body. The undoped stacks' and crystalline oxides' values were calculated beforehand in our DFT code, with the same PAW files. A threshold shift is the vacuum step of a blank, which is the same stack with a layer of HfO₂, less this stack's. The learned potential is poor for open 4f shells, so it melted La in place of Nd, and only the DFT relaxation tells the two apart. There Nd is trivalent, with its 4f electrons held in the core, so their levels are left out of the gap. The blank's layer has as many cations as this one. What HSE06 adds to the blank is taken from a blank with eight. No cell was tested for whether bonds still join the silica to the hafnia.", "check_against_measurements": "At this dose the method failed its check. With La, Al and Y, mean shifts from the blank were 0.165 V off, where predicting no shift gives 0.166, though the three came out in the measured order. From the stack with no layer, which wasn't the check's zero, they were 0.05 V off. The measured values were interpolated or scaled from other doses, and the other elements and quantities are unchecked at this one. No measured shift was compared for Nd. Measured with Sc alone, in other stacks: −0.05 V for a whole film of its oxide, with fixed charge taken out (Adachi et al., ECS Transactions 11(4), 157, 2007).", "limits": "There is no silicon channel, gate metal or fixed charge, and the layer was put at the interface by hand. The potentials have no explicit long-range electrostatics. PET-MAD's energies favour large dipoles more than r²SCAN's do, so it probably exaggerates differences between layers. The slab's free faces can set its gap. The melt's height is fixed by an assumed volume for each oxide, which the added thickness mostly repeats.", "note": "This is one small glass. Its step scatters from glass to glass by 0.6 to 1.2 V, depending on the layer, so only the mean of many is a prediction. A state's shares are as our DFT code divides it among the atoms, and another division would give other shares.", "caution": "Some of these results are doubtful; see the notes after them.", "zero_of_the_shifts": "The blank only adds HfO₂ to HfO₂, which should shift nothing, yet its vacuum step lies 0.21 ± 0.05 V from that of the stack with no layer, for an unknown cause. So the zero of these shifts is unsure by about that much, and those from the blank were mostly more negative than the measured ones.", "threshold_shift_of_all_cells_V": {"mean": -0.239, "standard_error": 0.07, "cells": 127, "mean_from_the_stack_with_no_layer": -0.028}, "r2SCAN": {"vacuum_step_hafnia_less_silica_eV": -1.446, "slab_gap_eV": 4.615, "highest_filled_state_shares": {"O": 0.95, "Si": 0.01, "Hf": 0.04, "Sc": 0.0, "Nd": 0.0}, "lowest_empty_state_shares": {"O": 0.45, "Si": 0.01, "Hf": 0.52, "Sc": 0.01, "Nd": 0.01}, "threshold_shift_V": -0.925, "largest_force_left_eV_per_angstrom": 0.113, "dopants": {"Nd": {"effective_coordination_number": 6.23, "oxygen_bond_angstrom": 2.445, "share_of_its_oxygens_on_Si": 0.5, "share_of_its_oxygens_on_Hf": 0.92}, "Sc": {"effective_coordination_number": 4.85, "oxygen_bond_angstrom": 2.072, "share_of_its_oxygens_on_Si": 0.7, "share_of_its_oxygens_on_Hf": 0.5}}, "Si_O_Si_bridges": 39, "oxygens_on_one_Si": 18, "O_O_bonds": 0}, "structure_from_the_learned_potentials": {"cell_angstrom": [10.5, 10.5, 28.0], "elements": "O O Si O Si Si Si O O O O Si O O O O O O O Si O Si O Si O Si Si O O Si O Si O O O O O Si O O Si O Si Si O O Si O O O O Si Si O O O Si O Si O O O O O O O O Si O Si Si O O O O O Hf O O Hf Hf Hf O O Hf O O O O O Hf O O Hf Hf Hf Hf O O O O O Hf O Hf O O O Hf O O O O O O O Hf Hf Hf Hf Hf O Hf Hf O O O O O O Hf O O Hf O O O Hf O O Hf O O O O Sc O O Nd Sc O O O Nd", "tags": "1010111001001001011010101001001001000011101110100000010011100111011000101121211111112112222112121211112112212112222211111121211111112111122111111111111111", "positions_angstrom": [[3.782, 1.41, 10.015], [4.858, 1.587, 7.615], [5.004, 6.89, 9.495], [4.294, 5.002, 6.694], [1.82, 9.603, 12.727], [3.837, 0.671, 11.462], [3.44, 7.793, 16.419], [9.667, 4.363, 6.098], [8.791, 8.791, 8.241], [2.266, 0.311, 11.737], [9.619, 6.216, 7.761], [8.195, 3.984, 6.719], [4.293, 6.185, 10.782], [8.882, 0.385, 5.147], [7.023, 5.058, 6.363], [0.563, 3.176, 12.427], [2.601, 3.229, 5.882], [4.647, 9.754, 11.377], [8.201, 2.619, 10.758], [2.325, 1.642, 5.983], [9.706, 1.744, 14.651], [7.65, 1.052, 5.993], [9.06, 3.791, 16.073], [9.894, 7.629, 8.498], [6.927, 0.025, 10.607], [5.708, 5.776, 6.95], [1.197, 8.036, 6.222], [10.321, 4.089, 10.08], [0.794, 8.129, 7.819], [0.125, 5.529, 6.668], [5.986, 8.091, 9.934], [8.999, 10.402, 8.247], [2.305, 1.253, 7.586], [3.385, 5.096, 13.307], [0.942, 1.291, 5.24], [7.701, 0.554, 7.545], [5.988, 5.991, 8.538], [3.509, 1.893, 8.493], [0.539, 10.037, 13.648], [9.48, 7.506, 12.569], [3.798, 4.877, 11.682], [0.524, 9.231, 5.369], [6.136, 9.167, 11.121], [8.424, 2.453, 15.417], [0.734, 5.793, 11.91], [8.339, 3.732, 8.316], [0.909, 4.276, 11.312], [3.242, 3.494, 8.502], [4.696, 9.592, 7.059], [5.389, 7.23, 6.289], [7.774, 2.646, 5.94], [4.857, 0.524, 6.358], [4.173, 8.086, 6.966], [8.001, 5.229, 10.739], [3.883, 7.493, 8.46], [3.593, 0.827, 5.374], [8.682, 4.02, 9.898], [2.256, 6.924, 15.639], [0.215, 7.276, 11.556], [1.544, 5.079, 7.328], [6.196, 0.616, 5.459], [1.408, 8.309, 11.859], [6.92, 8.348, 12.29], [10.162, 7.416, 10.058], [0.556, 6.672, 5.601], [9.306, 0.487, 9.703], [2.482, 4.246, 10.947], [10.387, 0.167, 5.727], [2.803, 8.039, 6.106], [2.924, 4.26, 7.097], [8.239, 0.937, 10.817], [10.269, 0.291, 7.337], [5.189, 1.171, 16.669], [8.543, 1.06, 19.935], [5.996, 4.522, 21.03], [8.133, 6.946, 14.61], [1.722, 6.268, 22.006], [4.987, 6.268, 19.49], [3.022, 8.147, 18.004], [0.955, 0.711, 15.279], [3.214, 5.023, 15.324], [6.416, 9.992, 16.543], [4.684, 3.621, 15.37], [8.4, 8.11, 19.994], [9.407, 1.019, 21.784], [7.368, 9.914, 18.429], [4.368, 9.123, 16.023], [5.995, 1.021, 21.037], [8.193, 2.769, 22.131], [3.051, 8.02, 21.968], [6.884, 6.274, 20.411], [4.496, 1.373, 12.821], [10.21, 9.42, 18.391], [1.722, 9.765, 22.01], [3.96, 7.941, 20.111], [6.885, 2.77, 20.412], [1.69, 3.049, 17.927], [8.191, 6.264, 22.127], [6.714, 4.625, 16.702], [7.576, 6.271, 18.547], [8.683, 9.571, 16.343], [9.539, 6.384, 17.055], [9.409, 4.52, 21.771], [6.77, 7.959, 16.765], [5.393, 3.081, 17.305], [3.047, 1.017, 21.957], [10.47, 2.761, 21.068], [4.529, 6.511, 16.17], [6.885, 9.771, 20.415], [8.389, 4.468, 20.068], [2.606, 6.246, 20.179], [8.19, 9.765, 22.137], [10.469, 6.267, 21.071], [10.469, 9.765, 21.079], [5.994, 8.021, 21.038], [0.682, 4.514, 22.844], [3.929, 4.587, 20.115], [3.932, 0.97, 20.088], [7.782, 6.171, 12.588], [8.634, 4.58, 17.997], [4.232, 0.229, 14.585], [8.963, 4.724, 13.272], [9.407, 8.02, 21.78], [8.579, 7.97, 17.859], [3.049, 4.521, 21.956], [4.947, 2.694, 19.439], [7.864, 1.41, 16.519], [2.465, 9.668, 20.125], [8.768, 0.739, 12.308], [2.707, 1.43, 15.059], [6.505, 6.248, 15.647], [4.912, 9.765, 19.549], [0.682, 1.02, 22.853], [9.077, 0.576, 17.99], [0.375, 1.343, 17.251], [5.048, 3.874, 11.725], [2.689, 1.086, 18.373], [1.721, 2.766, 22.004], [0.68, 8.014, 22.851], [7.39, 2.684, 14.178], [1.69, 9.82, 18.145], [2.42, 2.981, 20.05], [7.236, 2.969, 18.422], [6.322, 10.23, 14.586], [3.102, 9.391, 13.694], [9.22, 2.724, 12.826], [1.59, 9.61, 16.218], [0.032, 3.909, 18.398], [10.294, 5.636, 15.002], [5.578, 3.442, 13.534], [3.578, 4.074, 17.846], [6.228, 5.465, 13.744], [1.61, 4.061, 15.997], [8.522, 9.395, 13.862]]}, "structure_after_r2SCAN": {"cell_angstrom": [10.5, 10.5, 28.0], "elements": "O O Si O Si Si Si O O O O Si O O O O O O O Si O Si O Si O Si Si O O Si O Si O O O O O Si O O Si O Si Si O O Si O O O O Si Si O O O Si O Si O O O O O O O O Si O Si Si O O O O O Hf O O Hf Hf Hf O O Hf O O O O O Hf O O Hf Hf Hf Hf O O O O O Hf O Hf O O O Hf O O O O O O O Hf Hf Hf Hf Hf O Hf Hf O O O O O O Hf O O Hf O O O Hf O O Hf O O O O Sc O O Nd Sc O O O Nd", "tags": "1010111001001001011010101001001001000011101110100000010011100111011000101121211111112112222112121211112112212112222211111121211111112111122111111111111111", "positions_angstrom": [[3.761, 1.423, 10.002], [4.858, 1.587, 7.615], [4.999, 6.9, 9.477], [4.294, 5.002, 6.694], [1.64, 9.695, 12.641], [3.708, 0.686, 11.431], [3.156, 7.891, 16.24], [9.667, 4.363, 6.098], [8.791, 8.791, 8.241], [2.119, 0.359, 11.616], [9.619, 6.216, 7.761], [8.195, 3.984, 6.719], [4.243, 6.238, 10.752], [8.882, 0.385, 5.147], [7.023, 5.058, 6.363], [0.457, 3.217, 12.442], [2.601, 3.229, 5.882], [4.537, 9.778, 11.381], [8.082, 2.663, 10.707], [2.325, 1.642, 5.983], [9.466, 1.826, 14.557], [7.65, 1.052, 5.993], [8.807, 3.905, 15.917], [9.894, 7.629, 8.498], [6.788, 0.09, 10.517], [5.708, 5.776, 6.95], [1.197, 8.036, 6.222], [10.18, 4.195, 10.146], [0.794, 8.129, 7.819], [0.125, 5.529, 6.668], [5.944, 8.129, 9.904], [8.999, 10.402, 8.247], [2.305, 1.253, 7.586], [3.279, 5.116, 13.192], [0.942, 1.291, 5.24], [7.701, 0.554, 7.545], [5.988, 5.991, 8.538], [3.509, 1.893, 8.493], [0.307, 10.123, 13.493], [9.365, 7.6, 12.553], [3.662, 4.927, 11.567], [0.524, 9.231, 5.369], [6.028, 9.234, 11.069], [8.174, 2.557, 15.283], [0.613, 5.846, 12.035], [8.339, 3.732, 8.316], [0.777, 4.353, 11.358], [3.242, 3.494, 8.502], [4.696, 9.592, 7.059], [5.389, 7.23, 6.289], [7.774, 2.646, 5.94], [4.857, 0.524, 6.358], [4.173, 8.086, 6.966], [7.825, 5.29, 10.669], [3.883, 7.493, 8.46], [3.593, 0.827, 5.374], [8.564, 4.082, 9.887], [1.977, 6.997, 15.46], [0.119, 7.317, 11.579], [1.544, 5.079, 7.328], [6.196, 0.616, 5.459], [1.32, 8.349, 11.819], [6.822, 8.436, 12.243], [10.116, 7.378, 10.06], [0.556, 6.672, 5.601], [9.237, 0.498, 9.716], [2.307, 4.381, 10.846], [10.387, 0.167, 5.727], [2.803, 8.039, 6.106], [2.924, 4.26, 7.097], [8.108, 0.982, 10.761], [10.269, 0.291, 7.337], [4.922, 1.255, 16.467], [8.248, 1.167, 19.742], [5.69, 4.628, 20.841], [7.944, 7.017, 14.519], [1.415, 6.374, 21.818], [4.684, 6.376, 19.304], [2.724, 8.223, 17.827], [0.72, 0.797, 15.118], [2.968, 5.084, 15.205], [6.156, 10.034, 16.39], [4.448, 3.698, 15.218], [8.092, 8.21, 19.82], [9.1, 1.125, 21.596], [7.105, 10.004, 18.258], [4.121, 9.215, 15.914], [5.689, 1.127, 20.848], [7.886, 2.875, 21.942], [2.745, 8.126, 21.779], [6.578, 6.38, 20.223], [4.302, 1.453, 12.773], [9.937, 9.487, 18.227], [1.416, 9.871, 21.822], [3.659, 8.045, 19.927], [6.579, 2.876, 20.223], [1.408, 3.129, 17.738], [7.884, 6.369, 21.938], [6.447, 4.731, 16.523], [7.29, 6.369, 18.372], [8.428, 9.665, 16.179], [9.316, 6.464, 16.95], [9.102, 4.626, 21.583], [6.529, 8.029, 16.596], [5.127, 3.165, 17.124], [2.741, 1.123, 21.769], [10.164, 2.867, 20.88], [4.26, 6.619, 15.983], [6.579, 9.877, 20.226], [8.087, 4.566, 19.888], [2.299, 6.35, 19.994], [7.884, 9.871, 21.949], [10.163, 6.373, 20.882], [10.163, 9.871, 20.891], [5.688, 8.127, 20.85], [0.376, 4.62, 22.656], [3.628, 4.698, 19.933], [3.639, 1.076, 19.906], [7.643, 6.262, 12.499], [8.366, 4.687, 17.829], [4.015, 0.394, 14.54], [8.807, 4.801, 13.167], [9.101, 8.126, 21.592], [8.333, 8.049, 17.697], [2.743, 4.627, 21.768], [4.644, 2.802, 19.254], [7.601, 1.528, 16.387], [2.176, 9.776, 19.945], [8.567, 0.797, 12.273], [2.443, 1.577, 14.971], [6.246, 6.344, 15.47], [4.622, 9.871, 19.342], [0.375, 1.126, 22.665], [8.816, 0.656, 17.814], [0.133, 1.391, 17.112], [4.865, 3.87, 11.557], [2.437, 1.176, 18.182], [1.414, 2.872, 21.816], [0.374, 8.12, 22.663], [7.175, 2.791, 14.027], [1.408, 9.919, 17.975], [2.118, 3.085, 19.856], [6.933, 3.088, 18.248], [6.118, 10.298, 14.452], [2.879, 9.543, 13.659], [9.065, 2.806, 12.735], [1.34, 9.683, 16.05], [-0.252, 3.959, 18.23], [10.076, 5.742, 14.907], [5.357, 3.542, 13.388], [3.298, 4.178, 17.62], [6.045, 5.563, 13.563], [1.302, 4.189, 15.82], [8.327, 9.472, 13.771]]}, "notes_on_the_results": {"known_limit": "Where our DFT code holds a lanthanide's 4f shell in the core, it uses pslibrary's PAW files with an added f projector. That projector was set by agreement with VASP, so a repeat in VASP isn't wholly independent. "}, "run_times": ["melt and quench of 2 cells with the learned potential PET-MAD, 64 runs (154 atoms): 2,997 to 4,966 s each on 4 vCPUs (AMD EPYC, Intel Xeon).", "r²SCAN relaxation in our DFT code, 128 runs (154 atoms): 98 to 805 s each on 16 vCPUs (AMD EPYC, Intel Xeon).", "HSE06 single point in our DFT code, 4 runs (154 atoms): 372 to 585 s each on 16 vCPUs (AMD EPYC)."]}